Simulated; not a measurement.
{"formula": "CaAgTi(PO4)3", "space_group": "R3c", "property": "effective masses", "method": {"name": "r²SCAN without spin–orbit coupling or phonons, as the bare bands' conductivity masses, averaged over each edge's carriers at 300 K", "program": "The DFT code and BoltzTraP2 26.3.1", "known_error": "We have no test on magnets, whose masses depend strongly on the functional."}, "notes": ["A carrier's mass is the harmonic mean over directions.", "The distance to the next band is the least at one k-point, among the states within 0.1 eV of the edge.", "The moments are held in their order, which a real crystal may have lost at 300 K. Another order, even of nearly the same energy, can halve or double a heavy mass.", "Coordinates of k are in the reciprocal axes of the conventional cell.", "The remaining notes are on the crystal's structure and ground state.", "r²SCAN can choose the wrong magnetic order, or give one to a crystal that really has none."], "caution": "Some of these results are doubtful; see the notes after them.", "structure": {"cell": {"a": 8.716, "c": 21.679}, "sites": [["Ag", "6a", 0, 0, 0.0012], ["Ca", "6a", 0, 0, 0.1462], ["Ti", "6a", 0, 0, 0.2978], ["P", "18b", 0.008, 0.2993, 0.4007], ["O", "18b", 0.0005, 0.1854, 0.0665], ["O", "18b", 0.0138, 0.1918, 0.3444], ["O", "18b", 0.1281, 0.444, 0.1284], ["O", "18b", 0.1841, 0.4786, 0.3996]], "relaxed_in": "r²SCAN", "starting_structure": "a calculated one from the Materials Project"}, "values": {"electron_mass_mₑ": 3.0, "electron_masses_by_direction_mₑ": {"in the ab plane": 3.0, "along c": 2.9}, "electron_density_of_states_mass_mₑ": 10, "effective_density_of_conduction_states_at_300_K_per_cm3": 8.3e+20, "conduction_bottom_at": "near k = (0.04, 0.33, 0.8)", "distance_to_the_next_conduction_band_of_its_spin_eV": 0.0, "hole_mass_mₑ": 1.2, "hole_masses_by_direction_mₑ": {"in the ab plane": 1.2, "along c": 1.1}, "hole_density_of_states_mass_mₑ": 7.9, "effective_density_of_valence_states_at_300_K_per_cm3": 5.5e+20, "valence_top_at": "zone-boundary point k = (0, 0, 1.5)", "distance_to_the_next_valence_band_of_its_spin_eV": 0.0}, "ground_state": {"method": "r²SCAN", "program": "dft", "energy_above_hull_meV_per_atom": 100, "magnetic_order": "antiferromagnetic", "kind_of_order_is_decided_in_this_method": false}, "notes_on_the_results": {"notes": ["The conduction band comes within 0.02 eV of its bottom at a point near k = (0.06, 0.33, 0.72) too.", "Two bands of one spin meet at the valence top, to within 5 meV.", "HSE06 puts the conduction bottom at zone-boundary point k = (0, 0.5, 1), so the electrons' masses may differ from these.", "The gap of these bands, 0.88 eV, is well under HSE06's, 2.09, so their edges may be other states than the real ones, or have other shapes.", "The remaining notes are on the crystal's structure and ground state.", "The magnetic order is undecided, since the states that were compared may fill their orbitals differently.", "Without a U, the gap in r²SCAN of a compound with moments on an open d shell can be several times too narrow."]}, "run_times": {"this_property": ["r²SCAN single point with band energies, 6 runs (36 atoms, 96 k-points, spin-polarised): from 54 s (bands at 2 k-points) to 6.8 min (bands at 320 k-points) on 16 vCPUs, summing to 25 min.", "BoltzTraP2, band interpolation and Boltzmann transport (36 atoms, 10 bands, 589 irreducible k-points): 9 s on 4 vCPUs (AMD EPYC).", "Together these used 6.8 vCPU-hours."]}}